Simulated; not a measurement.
{"formula": "Si2Te3S", "space_group": "Cm", "property": "lattice thermal conductivity", "of": {"temperature_K": 300}, "method": {"name": "the phonons' Boltzmann equation by relaxation times, with three-phonon and isotope scattering, and wave-like tunnelling between branches, on forces from r²SCAN+rVV10", "program": "The DFT code and phono3py 4.13, with our own scripts for the force constants", "known_error": "In our tests near 300 K, some in PBEsol, crystals that were too anharmonic for this method or had imaginary modes came out at 0.3 to 4 times the measured value."}, "notes": ["Te and S are ordered here on sites with like surroundings, over which a real sample may mix them at random. The conductivity is the ordered model's. Scattering by disorder is left out, so the disordered alloy's may be several times lower, above all where it mixes unlike masses.", "An element's sites are numbered in the order in which the structure lists them.", "Wavevectors q are in the reciprocal axes of the conventional cell.", "The values leave out spin–orbit coupling.", "The remaining notes are on the crystal's structure and ground state.", "Without spin–orbit coupling, a narrow gap in r²SCAN+rVV10 of a compound of Sb, Te, Hg or Tl can be too wide as well as too narrow."], "caution": "Some of these results are doubtful; see the notes after them.", "structure": {"cell": {"a": 11.691, "b": 6.172, "c": 6.511, "beta": 122.79}, "sites": [["Si", "4b", 0, 0.2403, 0], ["Te", "2a", 0.1334, 0, 0.366], ["Te", "2a", 0.3617, 0, 0.0793], ["Te", "2a", 0.6264, 0, 0.8926], ["S", "2a", 0.894, 0, 0.717]], "relaxed_in": "r²SCAN+rVV10", "starting_structure": "a calculated one from the Open Quantum Materials Database"}, "values": {"conductivity_W_per_m_K": null}, "ground_state": {"method": "r²SCAN+rVV10", "program": "dft", "energy_above_hull_meV_per_atom": 52, "magnetic_order": "none"}, "notes_on_the_results": {"notes": ["The conductivity isn't settled, since the fitted force constants give imaginary phonons, among them one of 8i cm⁻¹ at q = (0, 0, 1/2) (in the Brillouin zone of Cm), moving the atoms mostly along b, with 82% of its kinetic energy on Te (27% on Te2 and 27% on Te1) and 12% on Si, which may be the fit's error or a real instability.", "With the imaginary modes simply left out, phono3py gives 1.5 W/(m K) at 300 K, as a mean over directions, with principal values from 0.53 to 3.1. That is by relaxation times and tunnelling, and without four-phonon scattering. It may be far off, and counts as no value. In our test in DFT, five real crystals with modes of up to 110i cm⁻¹ came out at 0.3 to 1.9 times their measured conductivities.", "Its harmonic spectrum, by frozen waves, leaves it unsettled whether any mode is imaginary. The lowest came out at 8i cm⁻¹ at q = (0, 0, 1/2)."]}, "run_times": {"this_property": ["Drawing of randomly displaced supercells: 2 s on 4 vCPUs (AMD EPYC).", "r²SCAN+rVV10 single point, 150 runs: from 6 s (30 atoms, 6 k-points) to 17 s (30 atoms, 9 k-points) on 16 vCPUs (AMD EPYC), summing to 26 min.", "r²SCAN+rVV10 single point, 98 runs: from 11 s (18 atoms, 9 k-points) to 23 s (24 atoms, 9 k-points) on 4 vCPUs (AMD EPYC), summing to 26 min.", "r²SCAN DFPT permittivity and Born charges with their ground state (6 atoms, 120 k-points, further k-points of its own for the field's response): 25 s on 16 vCPUs (AMD EPYC).", "phono3py, harmonic phonons, after a fit of force constants to given forces (6 atoms, 2,002 q-points): 43 s on 16 vCPUs (AMD EPYC).", "phono3py, phonon Boltzmann transport by relaxation times with three-phonon scattering, after a fit of force constants to given forces (6 atoms, 2,002 q-points): 3.7 min on 16 vCPUs (AMD EPYC).", "Together these used 9.9 vCPU-hours."]}}